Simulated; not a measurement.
{"formula": "Zr3Ni4Bi2Sb2", "space_group": "I-42m", "property": "dielectric response", "method": {"name": "r²SCAN perturbation theory, at 0 K", "program": "dft", "known_error": "In our tests of r²SCAN on salts of Pb or Bi, without spin–orbit coupling, the static permittivity was typically 17% from the measured one and up to 68% (12 crystals), and the electronic permittivity was typically 26% too low where it was over 10 (6 crystals)."}, "notes": ["The indices and the reflectance, at normal incidence, hold well below the gap and above the vibrations, and the polarisability is by Clausius and Mossotti's relation. A single permittivity is a mean over directions, and the single index and the reflectance follow from the mean electronic permittivity. The principal indices are listed lowest first, and the birefringence is their spread.", "Tensors have x along a and y in the plane of a and b, and a Born tensor is that of the atom at its site's listed position, with a row for each direction of the field. An element's sites are numbered in the structure's order.", "The listed frequencies are harmonic, at Γ and transverse, with each degenerate set given once. Stability away from Γ wasn't calculated.", "The static permittivity is for a cell that keeps its shape, so it leaves out any part from a piezoelectric strain.", "The remaining notes are on the crystal's structure and ground state.", "Without spin–orbit coupling, the gap in r²SCAN of a compound of Pb, Bi or Po can be far wider than the real one, as it is in PbTe and Bi₂Te₃."], "caution": "Some of these results are doubtful; see the notes after them.", "structure": {"cell": {"a": 6.12, "c": 12.205}, "sites": [["Zr", "2a", 0, 0, 0], ["Zr", "4d", 0, 0.5, 0.25], ["Ni", "8i", 0.2379, 0.2379, 0.1334], ["Bi", "4c", 0, 0.5, 0], ["Sb", "4e", 0, 0, 0.2619]], "relaxed_in": "r²SCAN", "starting_structure": "a calculated one from the Open Quantum Materials Database"}, "values": {"static_permittivity": 23.0, "electronic_permittivity": 19.0, "ionic_permittivity": 3.98, "refractive_index": 4.36, "principal_refractive_indices": [4.36, 4.36, 4.361], "birefringence": 0.002, "reflectance_below_the_gap": 0.393, "electronic_polarisability_Å3_per_formula_unit": 46.8, "static_permittivity_tensor": [[23.1, 0, 0], [0, 23.1, 0], [0, 0, 22.9]], "electronic_permittivity_tensor": [[19.0, 0, 0], [0, 19.0, 0], [0, 0, 19.0]], "born_charges_e": [{"site": "Zr1", "mean": 2.59, "tensor": [[2.86, 0, 0], [0, 2.86, 0], [0, 0, 2.04]]}, {"site": "Zr2", "mean": 2.56, "tensor": [[2.44, 0.5, 0], [-0.5, 2.44, 0], [0, 0, 2.79]]}, {"site": "Ni", "mean": -3.05, "tensor": [[-3.08, 0.22, -0.04], [0.22, -3.08, -0.04], [-0.5, -0.5, -2.99]]}, {"site": "Bi", "mean": 0.97, "tensor": [[1.43, 0, 0], [0, 0.78, 0], [0, 0, 0.69]]}, {"site": "Sb", "mean": 1.28, "tensor": [[1.19, 0.05, 0], [0.05, 1.19, 0], [0, 0, 1.48]]}], "infrared_active_frequencies_cm-1": [74, 100, 101, 118, 163, 167, 171, 193, 199, 206, 225, 226, 234, 238], "permittivity_that_each_adds": [0.01, 0.0, 0.01, 0.06, 0.03, 0.03, 0.0, 0.04, 0.26, 0.35, 1.91, 0.36, 0.87, 0.05], "other_optical_frequencies_cm-1": [114, 120, 174, 209, 212, 215, 215], "highest_polar_longitudinal_frequency_cm-1": 252}, "ground_state": {"method": "r²SCAN", "program": "dft", "energy_above_hull_meV_per_atom": 0, "magnetic_order": "none"}, "notes_on_the_results": {"notes": ["The k-mesh may be coarse for the vibrations. It wasn't refined further, since a small error in their forces would change the static permittivity by under 4%.", "The least direct gap is only 1.16 eV in r²SCAN, whose gaps are usually too narrow, and spin–orbit coupling is left out, so the electronic permittivity and the figures that follow from it may be far off.", "Of the 3.98 that the ions add to the mean permittivity, 1.91 comes from the vibration at 225 cm⁻¹ (kinetic energy 52% Ni and 44% Zr), 0.87 from that at 234 cm⁻¹ (50% Ni and 42% Zr) and 0.36 from that at 226 cm⁻¹ (38% Ni, 37% Zr and 19% Sb). The lowest vibration that adds 0.1 or more is at 199 cm⁻¹ (31% Ni, 30% Zr, 23% Sb and 16% Bi), and adds 0.26. The polar vibrations' mean frequency, weighted by what each adds and taken over inverse squares, is 221 cm⁻¹. That leaves out those under 163 cm⁻¹, which together add only 0.07.", "The lowest optical vibration's kinetic energy is 86% Bi, and the highest one's 45% Zr, 32% Sb and 23% Ni."]}, "run_times": {"this_property": ["r²SCAN DFPT Γ-point phonons, permittivity and Born charges with their ground state (11 atoms, 5×5×5 k-mesh, further k-points of its own for the field's response): 3.5 min on 16 vCPUs (Intel Xeon)."]}}